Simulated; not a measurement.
{"formula": "V2Ni3Ru", "space_group": "Cmmm", "property": "relaxed structure and formation energy", "method": {"name": "r²SCAN", "program": "dft", "known_error": "On magnetic metals in our tests, it missed measured formation enthalpies by 0.08 eV per atom and volumes by 2% on average. Its competing phases and elements may have used any of our builds. Put on one zero, their energies agreed within 0.13 meV per atom in nine of ten, but about one magnetic run in fifty ended in another state."}, "notes": ["A learned potential took the relaxation's first steps, and DFT finished it. No distortion of lower symmetry was looked for, except any that an order of spins or orbitals brings, so the crystal may be unstable against one.", "The hull is built from a list of measured and predicted phases of these elements, in the same method. Most of those were relaxed by a learned potential and then loosely by DFT, which in a few left the potential's cell as it was.", "In our tests the cohesive energies of 22 transition metals missed by 0.4 eV per atom on average, and a compound carries its elements' errors in proportion.", "The states at the Fermi level are averaged over about 0.1 eV.", "A label such as Ni1 counts that element's sites, in the structure's order.", "The formation energy is relative to bcc V, ferromagnetic fcc Ni and hcp Ru.", "Our list of phases has no other structure of this formula, so none was compared."], "caution": "Some of these results are doubtful; see the notes after them.", "values": {"formation_energy_eV_per_atom": -0.181, "energy_above_hull_meV_per_atom": 77, "cohesive_energy_eV_per_atom": 5.11, "band_gap_eV": 0.0, "states_at_fermi_level_per_eV_per_atom": 0.9, "unenhanced_sommerfeld_coefficient_mJ_per_K2_per_mol_of_atoms": 2.12, "density_g_per_cm3": 8.92, "volume_Å3_per_atom": 11.76, "magnetic_order": "antiferromagnetic", "kind_of_order_is_decided_in_this_method": true, "net_moment_μB_per_formula_unit": 0.0, "dimensions_of_bonding": 3, "is_polar": false, "nearest_neighbours_Å": {"V–Ru": 2.47, "Ni–Ni": 2.48}, "neighbours": {"V": "2 Ru at 2.47 Å, 8 Ni (2 at 2.54, 4 at 2.57 and 2 at 2.60 Å) and 2 V at 2.60 Å [cuboctahedron]", "Ni1": "4 Ni at 2.53 Å, 4 V at 2.54 Å and 4 Ru at 2.57 Å [cuboctahedron]", "Ni2": "4 Ni (2 at 2.48 and 2 at 2.53 Å), 6 V (4 at 2.57 and 2 at 2.60 Å) and 2 Ru at 2.60 Å [cuboctahedron]", "Ru": "4 V at 2.47 Å and 8 Ni (4 at 2.57 and 4 at 2.60 Å) [cuboctahedron]"}, "shortest_distances_of_other_pairs_Å": {"Ru–Ru": 3.54}, "lowest_mixture_of_other_formulas": [{"formula": "VNi3", "space_group": "I4/mmm", "share_of_atoms": 0.667, "formation_energy_eV_per_atom": -0.223, "structure_is_from": "the Materials Project"}, {"formula": "V5Ru3", "space_group": "Cmmm", "share_of_atoms": 0.167, "formation_energy_eV_per_atom": -0.367, "structure_is_from": "Alexandria"}, {"formula": "V3Ru5", "space_group": "Pbam", "share_of_atoms": 0.167, "formation_energy_eV_per_atom": -0.29, "structure_is_by_analogy": true}], "energy_above_that_mixture_meV_per_atom": 77}, "structure": {"cell": {"a": 3.54, "b": 10.712, "c": 3.721}, "sites": [["V", "4i", 0, 0.3386, 0], ["Ni", "2c", 0.5, 0, 0.5], ["Ni", "4j", 0, 0.1692, 0.5], ["Ru", "2a", 0, 0, 0]], "relaxed_in": "r²SCAN", "before_relaxation": {"source": "a calculated one from the Alexandria database", "space_group": "Cmmm", "cell": {"a": 3.589, "b": 10.798, "c": 3.745}, "sites": [["V", "4i", 0, 0.3382, 0], ["Ni", "2c", 0.5, 0, 0.5], ["Ni", "4j", 0, 0.1694, 0.5], ["Ru", "2a", 0, 0, 0]]}}, "notes_on_the_results": {"notes": ["DFT often gives a metal weak moments that the real one lacks, so this one's may not be real."]}, "run_times": {"relaxation_and_ground_state": ["The learned potential PET-OMat, first guess at the structure, which DFT may not use (6 atoms): 9 s on 4 vCPUs (AMD EPYC).", "r²SCAN single point, 12 runs: from 9 s (6 atoms, 144 k-points, spin-polarised) to 61 s (12 atoms, 240 k-points, spin-polarised, light settings) on 4 vCPUs (AMD EPYC), summing to 4.4 min.", "r²SCAN single point, 8 runs (spin-polarised): from 11 s (12 atoms, 320 k-points, light settings) to 29 s (12 atoms, 768 k-points) on 16 vCPUs, summing to 2.5 min.", "r²SCAN relaxation, 3 runs (spin-polarised): from 16 s (6 atoms, 540 k-points, 5 steps) to 37 s (12 atoms, 768 k-points, 4 steps) on 16 vCPUs (AMD EPYC), summing to 73 s.", "r²SCAN single point with band energies (12 atoms, 768 k-points, bands at 263 k-points, spin-polarised): 37 s on 16 vCPUs (AMD EPYC).", "Together these used 88 vCPU-minutes."]}}